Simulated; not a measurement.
{"formula": "Co2AuSn4", "space_group": "R-3m", "property": "Bader charges", "method": {"name": "r²SCAN, with Bader's analysis of the density", "program": "our DFT code", "known_error": "In our tests on over 100 crystals, our DFT code's and VASP's mean charges of an element differed by 0.01 e in the median, and by about 0.3 e at most, in perchlorates, where our DFT code's match a calculation with all the electrons."}, "notes": ["Sites are numbered by element in the order of the structure's list, and are given only where an element's atoms differ by 0.05 e or more.", "A Bader charge is not an oxidation state: in a salt it's usually smaller, and in an alloy it also counts how the atoms share the space.", "Our own script averages the atoms' charges, and gives any maximum of the density on a bond between two like atoms of a non-metal or metalloid to those atoms.", "Electrons between the atoms, as in an electride, count as an atom's unless the density has a maximum there.", "The values leave out spin–orbit coupling.", "The remaining notes are on the crystal's structure and ground state.", "r²SCAN puts the magnetic metals Cr, Fe and Co too low in energy beside many of their compounds, so one that has been made can seem unstable, most of all where that element is among its competing phases. r²SCAN puts grey tin, the reference for Sn, about 0.1 eV per atom too far below white tin, the metal (against the real difference in Mehl et al., arXiv:2010.07168). So a metal's formation energy can be about 0.1 eV too high for each Sn atom, as our fit to measured intermetallics also finds, with a wide scatter. That changes its energy above the hull only where elemental Sn is a competing phase."], "values": {"mean_charges_e": {"Co": -0.43, "Au": -0.78, "Sn": 0.41}, "charges_of_unlike_sites_e": {"Sn1": 0.28, "Sn2": 0.54}, "mean_basin_volumes_Å3": {"Co": 14.3, "Au": 24.0, "Sn": 20.7}}, "structure": {"cell": {"a": 4.158, "c": 27.092}, "sites": [["Co", "6c", 0, 0, 0.0987], ["Au", "3a", 0, 0, 0], ["Sn", "6c", 0, 0, 0.1989], ["Sn", "6c", 0, 0, 0.3908]], "relaxed_in": "r²SCAN", "starting_structure": "a calculated one from the Alexandria database"}, "ground_state": {"method": "r²SCAN", "program": "our DFT code", "energy_above_hull_meV_per_atom": 48, "magnetic_order": "none"}, "run_times": {"this_property": ["Our DFT code, r²SCAN single point with Bader charges (7 atoms, 722 k-points): 24 s on 4 vCPUs (AMD EPYC)."]}}